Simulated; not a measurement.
{"formula": "Zr4TcZn3", "space_group": "P4/mmm", "property": "orbital make-up of the electronic states", "method": {"name": "r²SCAN, with Löwdin's projections of the states", "program": "our DFT code", "known_error": "In our tests on 61 crystals, our DFT code and VASP agreed within 0.05 eV on a centre and 1 point on a share nine times in ten, but another choice of orbitals often changes a share by 10 to 60% of itself, and typically moves a centre by 0.1 eV, or by 0.3 for an early metal's d and 0.7 for a metal's p."}, "notes": ["Our DFT code projects the states on free atoms' orbitals, made orthogonal by Löwdin's method, and our own script averages over energy, so counts and shares are approximate.", "A shell's centre is the mean energy of the middle 80% of its filled states, over all its element's atoms, and its marks are the means around their 10% and 90% points. Its count includes its share of the bonds, so a formally empty shell has one too.", "In our tests against measurement (in arXiv:1505.05245 and arXiv:2007.11150), r²SCAN put the d states of Zn and Cd 1.6 to 3.2 eV too high.", "Energies are from the Fermi level, and states are counted down to −12 eV, or −17 for Zr 4d and Zn 3d. A shell may have gaps between its marks, so its centre is a mean and needn't be a level. Weight in a distant band can pull a mark far out, and the centre too.", "Densities of states are of both spins, and are converged to about 5%, except beside narrow peaks and in dips. Those at the Fermi level are averaged over about 0.1 eV, so beside a steep edge they take in its tail.", "The rest of the states lies in shells that aren't named, such as most elements' outer s, or in no orbital, as between the atoms. Most metals' empty p shells aren't projected on, so their neighbours' counts and shares take in part of that weight."], "values": {"filled_shells": {"Zr 4d": {"electrons_per_atom": 3.4, "centre_eV": -1.82, "lower_mark_eV": -4.6, "upper_mark_eV": -0.4}, "Tc 4d": {"electrons_per_atom": 6.3, "centre_eV": -2.01, "lower_mark_eV": -3.3, "upper_mark_eV": -0.9}, "Zn 3d": {"electrons_per_atom": 9.9, "centre_eV": -7.22, "lower_mark_eV": -7.4, "upper_mark_eV": -7.0}}, "states_at_the_fermi_level_per_eV_per_atom": 0.45, "mean_states_per_eV_per_atom_in_ranges_from_the_fermi_level": {"−1.5 to 0 eV": 0.83, "−0.3 to 0 eV": 0.55, "0 to 0.3 eV": 0.41, "0 to 1.5 eV": 0.6}, "shares_at_the_fermi_level_percent": {"Zr 4d": 67, "Tc 4d": 8, "Zn 3d": 1, "the rest": 24}, "states_at_the_fermi_level_per_eV_per_atom_of_its_element": {"Zr 4d": 0.6, "Tc 4d": 0.29, "Zn 3d": 0.01}}, "structure": {"cell": {"a": 3.336, "c": 13.123}, "sites": [["Zr", "2g", 0, 0, 0.1188], ["Zr", "2g", 0, 0, 0.3734], ["Tc", "1c", 0.5, 0.5, 0], ["Zn", "1d", 0.5, 0.5, 0.5], ["Zn", "2h", 0.5, 0.5, 0.248]], "relaxed_in": "r²SCAN", "starting_structure": "a calculated one from the Alexandria database"}, "ground_state": {"method": "r²SCAN", "program": "our DFT code", "energy_above_hull_meV_per_atom": 1, "magnetic_order": "none"}, "notes_on_the_results": {"notes": ["Within 1.5 eV of the Fermi level the density of states, per eV and atom and averaged over about 0.1 eV, is highest (1.22) at the upper end of that range. Within 1.5 eV of the Fermi level it is lowest (0.25) at +0.40 eV."]}, "run_times": {"this_property": ["Our DFT code, r²SCAN single point with density of states (8 atoms, 363 k-points, 2,000-point k-mesh for the density of states): 18 s on 16 vCPUs (Intel Xeon)."]}}